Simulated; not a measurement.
{"series": "The resistance of the Σ83 (119)[1-10] symmetric tilt boundary in cubic conductors", "what_changes": "the conductor, and with it any crystal structure and the boundary's lowest form, such as which element lies on its plane", "about": "These values are gathered from the members' own records, and the series may have further members that aren't given here. A pair of members is compared in the methods that have both. The methods disagree on it if two put it in opposite orders, each by more than any stated margin, and it's otherwise too close to tell if one is within that margin. Signs are counted likewise. A percentage is null where the mean size is within the margin. Agreement between methods doesn't show that they're right.", "quantities": [{"quantity": "the specific resistance at 300 K, in fΩ m²", "methods_and_checks": [{"for": ["Cu (fcc)", "Ag (fcc)", "Al (fcc)"], "about": "Landauer transmission from plane-wave DFT, in r²SCAN, PBEsol and LAK (the meta-GGA of Lebeda, Aschebrock and Kümmel), across one flat, ordered boundary that r²SCAN relaxed from potentials' proposals. The resistance leaves out the perfect crystals' ballistic one. This method missed its lab check. As a share of what measured polycrystals show for each boundary crossed, which is itself uncertain by up to twofold, the median resistance of clean coincidence boundaries was about 90% in Al, 20% in Cu and 20% in Ni. Against less certain measurements it was about 50% in Au and 80% in Mo. Aluminium's coherent twin resisted 9 times as much as in its one measurement, in each of two programs. Earlier studies by this method missed too, as real boundaries in bulk metals resisted more than the calculated ones."}, {"for": ["Au (fcc)", "Ir (fcc)"], "about": "Landauer transmission from plane-wave DFT, in r²SCAN, PBEsol, LAK (the meta-GGA of Lebeda, Aschebrock and Kümmel) and PBEsol+SOC (with spin–orbit coupling), across one flat, ordered boundary that r²SCAN relaxed from potentials' proposals. The resistance leaves out the perfect crystals' ballistic one. This method missed its lab check. As a share of what measured polycrystals show for each boundary crossed, which is itself uncertain by up to twofold, the median resistance of clean coincidence boundaries was about 90% in Al, 20% in Cu and 20% in Ni. Against less certain measurements it was about 50% in Au and 80% in Mo. Aluminium's coherent twin resisted 9 times as much as in its one measurement, in each of two programs. Earlier studies by this method missed too, as real boundaries in bulk metals resisted more than the calculated ones."}, {"for": ["Co (fcc)", "Ni (fcc)"], "about": "The resistance leaves out the perfect crystals' ballistic one. In a magnet each spin's resistance is found alone, and the two are combined in parallel. This method missed its lab check. As a share of what measured polycrystals show for each boundary crossed, which is itself uncertain by up to twofold, the median resistance of clean coincidence boundaries was about 90% in Al, 20% in Cu and 20% in Ni. Against less certain measurements it was about 50% in Au and 80% in Mo. Aluminium's coherent twin resisted 9 times as much as in its one measurement, in each of two programs. Earlier studies by this method missed too, as real boundaries in bulk metals resisted more than the calculated ones."}, {"for": ["CoSi2 (fluorite)", "NiSi2 (fluorite)", "TiC (rock salt)", "TiN (rock salt)", "ZrN (rock salt)"], "about": "Landauer transmission from plane-wave DFT, in r²SCAN, PBEsol and LAK (the meta-GGA of Lebeda, Aschebrock and Kümmel), across one flat, ordered boundary that r²SCAN relaxed from potentials' proposals. The resistance leaves out the perfect crystals' ballistic one. We found no usable measurement of the resistance of a boundary or fault in such a compound. On elemental metals' clean boundaries this method missed its lab check, as in earlier studies, since real polycrystals resisted up to several times as much."}, {"for": ["HfN (rock salt)", "TaC (rock salt)"], "about": "Landauer transmission from plane-wave DFT, in r²SCAN, PBEsol, LAK (the meta-GGA of Lebeda, Aschebrock and Kümmel) and PBEsol+SOC (with spin–orbit coupling), across one flat, ordered boundary that r²SCAN relaxed from potentials' proposals. The resistance leaves out the perfect crystals' ballistic one. We found no usable measurement of the resistance of a boundary or fault in such a compound. On elemental metals' clean boundaries this method missed its lab check, as in earlier studies, since real polycrystals resisted up to several times as much."}, {"for": ["Pd (fcc)"], "about": "The resistance leaves out the perfect crystals' ballistic one. This method missed its lab check. As a share of what measured polycrystals show for each boundary crossed, which is itself uncertain by up to twofold, the median resistance of clean coincidence boundaries was about 90% in Al, 20% in Cu and 20% in Ni. Against less certain measurements it was about 50% in Au and 80% in Mo. Aluminium's coherent twin resisted 9 times as much as in its one measurement, in each of two programs. Earlier studies by this method missed too, as real boundaries in bulk metals resisted more than the calculated ones."}, {"for": ["Pt (fcc)"], "about": "The resistance leaves out the perfect crystals' ballistic one. This method missed its lab check. As a share of what measured polycrystals show for each boundary crossed, which is itself uncertain by up to twofold, the median resistance of clean coincidence boundaries was about 90% in Al, 20% in Cu and 20% in Ni. Against less certain measurements it was about 50% in Au and 80% in Mo. Aluminium's coherent twin resisted 9 times as much as in its one measurement, in each of two programs. Earlier studies by this method missed too, as real boundaries in bulk metals resisted more than the calculated ones."}], "members": [{"member": "Cu (fcc)", "note": "The bicrystal in which it was searched was distorted even in its grains' middles, so thicker grains may have another form.", "r²SCAN": 0.109, "PBEsol": 0.11, "LAK": 0.112}, {"member": "Ag (fcc)", "note": "Its disturbed atoms lie in separate layers, or spread over more than 9 Å, so it may include a fault beside the named boundary, and its values are those of the whole. Few or none of the search's random starts led straight to this form, so a lower one may well exist.", "r²SCAN": 0.0964, "PBEsol": 0.104, "LAK": 0.0919}, {"member": "Al (fcc)", "r²SCAN": 0.301, "PBEsol": 0.266, "LAK": 0.31}, {"member": "Au (fcc)", "note": "Its disturbed atoms lie in separate layers, or spread over more than 9 Å, so it may include a fault beside the named boundary, and its values are those of the whole. Few or none of the search's random starts led straight to this form, so a lower one may well exist. The bicrystal in which it was searched was distorted even in its grains' middles, so thicker grains may have another form.", "r²SCAN": 0.144, "PBEsol": 0.152, "LAK": 0.135, "PBEsol+SOC": 0.168}, {"member": "Co (fcc)"}, {"member": "CoSi2 (fluorite)", "note": "A lower candidate was set aside, since its grains had distorted to their middles or its relaxation hadn't ended. In the transmission's longer slab r²SCAN leaves a force of 0.12 eV/Å on a relaxed atom.", "r²SCAN": 1.28, "PBEsol": 1.25, "LAK": 1.31}, {"member": "HfN (rock salt)", "note": "The bicrystal in which it was searched was distorted even in its grains' middles, so thicker grains may have another form. In the transmission's longer slab r²SCAN leaves a force of 0.29 eV/Å on a relaxed atom.", "r²SCAN": 1.67, "PBEsol": 1.6, "LAK": 1.7, "PBEsol+SOC": 1.64}, {"member": "Ir (fcc)", "note": "In PBEsol+SOC: the program didn't reach its target for the k-points.", "r²SCAN": 0.576, "PBEsol": 0.567, "LAK": 0.603, "PBEsol+SOC": 0.614}, {"member": "Ni (fcc)"}, {"member": "NiSi2 (fluorite)", "note": "In the transmission's longer slab r²SCAN leaves a force of 0.13 eV/Å on a relaxed atom.", "r²SCAN": 4.3, "PBEsol": 3.55, "LAK": 4.74}, {"member": "Pd (fcc)"}, {"member": "Pt (fcc)"}, {"member": "TaC (rock salt)", "note": "In the transmission's longer slab r²SCAN leaves a force of 0.36 eV/Å on a relaxed atom.", "r²SCAN": 1.77, "PBEsol": 1.73, "LAK": 1.74, "PBEsol+SOC": 1.76}, {"member": "TiC (rock salt)", "note": "Few or none of the search's random starts led straight to this form, so a lower one may well exist.", "r²SCAN": 8.12, "PBEsol": 8.21, "LAK": 7.67}, {"member": "TiN (rock salt)", "note": "In the transmission's longer slab r²SCAN leaves a force of 0.23 eV/Å on a relaxed atom.", "r²SCAN": 1.71, "PBEsol": 1.71, "LAK": 1.7}, {"member": "ZrN (rock salt)", "note": "In the transmission's longer slab r²SCAN leaves a force of 0.26 eV/Å on a relaxed atom.", "r²SCAN": 1.68, "PBEsol": 1.67, "LAK": 1.69}]}]}